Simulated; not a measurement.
{"formula": "Sr2SnSe5", "space_group": "P2_12_12", "property": "a calculation that gave no result", "of": "the gap and the moments in HISS, a hybrid with two range separations", "method": {"name": "a middle-range hybrid, starting from the crystal as relaxed in r²SCAN+rVV10", "program": "dft", "in_general": "HISS has exact exchange only at middle range (Lucero et al., 2012). Spin–orbit coupling and zero-point motion are left out. Allowing for those, in our tests it usually beat HSE06 in main-group semiconductors above 1.5 eV (tetrahedral ones mostly within 0.3), copper and silver halides, and wide-gap ionic crystals, though there it stays too narrow. Narrower gaps were too wide, and transition-metal oxides' by up to 3 eV. The DFT code gives the levels and the moments, and our own scripts find the band edges among them."}, "notes": ["Its times may leave out other runs that it had begun."], "structure": {"cell": {"a": 12.113, "b": 16.569, "c": 8.609}, "sites": [["Sr", "4c", 0.1154, 0.1786, 0.2555], ["Sr", "4c", 0.1185, 0.1793, 0.758], ["Sr", "4c", 0.2461, 0.4305, 0.2426], ["Sr", "4c", 0.2484, 0.4292, 0.74], ["Sn", "4c", 0.0529, 0.6051, 0.5068], ["Sn", "4c", 0.09, 0.672, 0.9859], ["Se", "2a", 0, 0, 0.3462], ["Se", "2a", 0, 0, 0.8393], ["Se", "2b", 0, 0.5, 0.2789], ["Se", "2b", 0, 0.5, 0.727], ["Se", "4c", 0.0574, 0.8904, 0.5117], ["Se", "4c", 0.061, 0.8917, 0.0104], ["Se", "4c", 0.1208, 0.3255, 0.9954], ["Se", "4c", 0.1314, 0.3186, 0.4949], ["Se", "4c", 0.1267, 0.736, 0.7183], ["Se", "4c", 0.1317, 0.7488, 0.2328], ["Se", "4c", 0.2418, 0.0726, 0.5133], ["Se", "4c", 0.2462, 0.5697, 0.9875]], "relaxed_in": "r²SCAN+rVV10", "starting_structure": "a measured one from the Crystallography Open Database"}, "notes_on_the_results": {"notes": ["The run of HISS didn't finish."]}, "run_times": {"this_calculation": ["HISS single point with band energies, unfinished (64 atoms, 4 k-points, bands at 2 k-points): 15 h on 32 vCPUs (Intel Xeon)."]}}